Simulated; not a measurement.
{"formula": "YAg4Si2", "space_group": "Cmmm", "property": "Bader charges", "method": {"name": "r²SCAN, with Bader's analysis of the density", "program": "our DFT code", "known_error": "In our tests on over 100 crystals, our DFT code's and VASP's mean charges of an element differed by 0.01 e in the median, and by about 0.3 e at most, in perchlorates, where our DFT code's match a calculation with all the electrons."}, "notes": ["A Bader charge is not an oxidation state: in a salt it's usually smaller, and in an alloy it also counts how the atoms share the space.", "Our own script averages the atoms' charges, and gives any maximum of the density on a bond between two like atoms of a non-metal or metalloid to those atoms.", "Electrons between the atoms, as in an electride, count as an atom's unless the density has a maximum there."], "values": {"mean_charges_e": {"Y": 1.74, "Ag": -0.22, "Si": -0.42}, "mean_basin_volumes_Å3": {"Y": 15.9, "Ag": 18.4, "Si": 18.5}}, "structure": {"cell": {"a": 4.123, "b": 14.852, "c": 4.132}, "sites": [["Y", "2a", 0, 0, 0], ["Ag", "4i", 0, 0.3212, 0], ["Ag", "4j", 0, 0.1789, 0.5], ["Si", "4j", 0, 0.423, 0.5]], "relaxed_in": "r²SCAN", "starting_structure": "a calculated one, made by putting other elements into a structure from the Materials Project or the Crystallography Open Database and relaxing it with the learned potential PET-OMat"}, "ground_state": {"method": "r²SCAN", "program": "our DFT code", "energy_above_hull_meV_per_atom": 25, "magnetic_order": "none"}, "run_times": {"this_property": ["Our DFT code, r²SCAN single point with Bader charges (7 atoms, 672 k-points): 25 s on 4 vCPUs (AMD EPYC)."]}}